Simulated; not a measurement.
{"film": "Mo", "face": "Mo(321)", "precursor": "Mo(N(CH3)2)4", "co_reactants": ["Si2H6"], "about": "A calculated cycle of thermal atomic layer deposition (ALD), in growth on one face of the film itself, so it says nothing of nucleation on another material. Its values are calculated, and use a measurement only where they say so. The precursor and the process may never have been tried, and volatility wasn't calculated. * marks an adsorbed species, (g) a gas and (s) a solid. Formulas show which atoms are joined, and no multiple bonds.", "caveat": "In rev-vdW-DF2's tests of this slab with Cl, CO and an adatom, a finer k-mesh than the energies' moved an energy of adsorption by up to 0.02 eV (0.9%), a wider cell (where the site was the same) by 0.010 eV (0.5%), and more held layers by 0.007 eV (0.4%), where the percentages are of those energies' mean size.", "series": ["Thermal ALD on Mo(321) with Si2H6, in which the metal's precursor changes", "Thermal ALD on Mo(321) from Mo(N(CH3)2)4, in which the co-reactant changes", "Thermal ALD from Mo(N(CH3)2)4 and Si2H6, in which the film or its face changes"], "conditions": "Mo(N(CH3)2)4 at 10 Pa for 2 s, then Si2H6 at 100 Pa for 10 s, each followed by 5 s in vacuum.", "method": {"slab": "The slab was cut from the crystal at rev-vdW-DF2's lattice (a = 3.149 Å), and is 8.2 Å thick, with its lowest 45% of atoms held. It has narrow (110) terraces, between close-packed steps.", "dft": "Plane-wave PAW DFT in our DFT code. Each adsorbed fragment and each step was calculated alone on a slab about 11 to 14 Å wide. Learned potentials proposed poses and paths, and rev-vdW-DF2 gave the structures and the adsorbates' harmonic vibrations. r²SCAN+rVV10, optB88-vdW and RPBE are single points on those. optB88-vdW is close kin to rev-vdW-DF2, so their agreement shows little. RPBE has no dispersion, and can leave a molecule unbound on those structures, which acts as a false barrier to its landing, so its kinetics means little for bulky precursors.", "network": "The steps were listed by rule: the loss of each ligand, the scissions of small fragments, chosen transfers of H and of ligands, and the ways to volatile products. A step outside that list may be faster. A metal complex or silane that any of our cycles doses is taken only in the pose in which it lands, even where a step makes it on the face. Some have a form that is lower by 0.2 to about 2 eV, so such a step can be far too slow. A larger ligand breaks down only by the one or two routes that a rough search with the learned potential PET-MAD found easiest, and takes H in one order. That choice matters: for one Ru precursor, adding other cycles' carbon fragments cut the growth 7 to 600 times, and the precursor's own deposition thousands of times.", "rates": "Harmonic transition-state theory, on the adsorbates' own modes less a saddle's lowest, with those under 50 cm⁻¹ raised to that, and ideal gases with their full entropy. There's no tunnelling, and equivalent paths count once. Diffusion and a molecule's landing in its adsorbed state are assumed to have no barrier. An atom joins or leaves a solid, with no barrier, as a bare adatom. On a flat face a lone one usually lies well above the solid, so the last ligand may leave more easily at a real step or island. A metal atom can also do so with one of the face's O, as at a kink, and in a further run with one halogen. Either can give etching, which may or may not be real. Where DFT's layers of a compound film's own elements, or of Al or Zn, gather into islands, atoms also pass straight between those and the solids, which can speed etching as well as growth, though a step's values are a lone adatom's. Other atoms first have to leave theirs.", "simulation": "Our own mean-field rate equations, with 15 sites a nm² and nothing fitted to measurements, ran from the clean face for up to 100 cycles. Residues can go on building up for thousands, so even a growth that isn't marked as still changing may later fall, or stop. By-products never return, one with a metal, Si or B but no C or H leaves no faster than its vapour pressure in that functional allows (where it isn't also a reactant, and the calculated solids and 100 Pa of O2 can make it up; RPBE's is often many powers of ten above the others', and can give false etching), and the face keeps its structure. In a cycle, residues stay on top and block the face, and a solid that their chemical potentials favour is only noted. The precursor was also run by itself, on the steps that all its cycles on this face share, and once more with its metal's carbides, nitrides, oxides and phosphides free to grow and one atomic layer of the film within reach. Any carbon of its own can also become graphite, with no barrier, in a third such run, and in no other. In those three its own O, and its N except on a nitride, are crowded as its other fragments are. No other solid has a surface of its own, so the model can miss the growth of an oxide that ends a real window. The cycles ended sooner only where they repeated exactly, or were very slow to integrate. Any others are marked as still changing if their deposit varied by over 5% plus 0.005 atoms a nm² in the last 30, unless they swing. A swing's mean can depend on the time steps. Si or B that nothing takes up stays adsorbed, so its dose limits itself by assumption. Bare foreign adatoms that are under 1e-20 a site name no solid, unless the face also holds islands of them, or bare carbon chains.", "crowding": "A fragment's binding weakens as in DFT's layers of it, or of one with the same two or more atoms other than H, and steeply beyond the densest, which a small cell can make too sharp for a large ligand. Any other, and NH3, is raised by the layer's spreading pressure times its van der Waals footprint, and if it's volatile by at most its binding. Any attraction in DFT's layers is left out, unless single atoms gather into islands. A gas with a calculated vapour pressure counts as volatile above 1e-4 Pa, a sharp switch that can itself start or stop the growth. Only this cycle's own layers lend their curves, so another cycle on this face may crowd the same fragment differently. A molecule that may lie on top of the layer takes almost no room, so one that evaporates slowly can pile up past a layer. A metal complex's saddle is raised as its reactants are, and any other by the mean of its two sides. There are no hydrogen bonds between unlike species, so NH3 and H2O are hindered too much. In 5678 of our rev-vdW-DF2 calculations of a fragment or a saddle in a layer of another, made after this rule was chosen, the mean rise was 0.52 eV, and 0.80 eV by this rule, whose mean error was 0.50 eV (77% of the rises' mean size). 40% of those layers were of O, CO, Cl or F, and 75% on pure metals. A full layer can jam, since a step's products need their whole size in it, which can give a false lack of growth. Growth can be very sensitive to those sizes: making one residue 7% smaller cut one cycle's a hundredfold, and giving fragments that differ only in H their own sizes, in place of one, moved some onsets by over 200 K, in several functionals alike. The model also assumes that H crowds only H, that bare metal atoms crowd only each other, that a co-reactant's own O, N, halogen, Si, B, Al or Zn species crowd only each other (but for O beside a halide or oxide precursor), and that all the rest crowd each other. In DFT's layers those groups do crowd each other. The assumption stands in for a real layer's defects and for reactions on top of it, so the groups' amounts can add up to more than a real face holds. One further run has a single group. Where a layer was calculated in two cells, and its lone fragment binds more strongly in the wider one than in the narrower, that gain is left out, as is any smaller repulsion."}, "checks_against_measurements": ["This model missed our pass mark against published processes (70% of each outcome right, and temperatures within 50 K, better than guessing their median and 75% in order). So did an earlier version, whose cases guided its changes. It ran at its own doses, on flat faces, and is fitted to no case, but wasn't built blind to any. Growth counted, self-limited or not, at any temperature that the paper tried, unless one foreign solid stayed favoured. The figures are rev-vdW-DF2's. Its new cases are too few for a pass. Of 6 processes that grew the metal, it grew it in 3, but all of those are just old cases with one more dose. In 6 that grew an oxide or a nitride, it grew no metal, but nothing else either. For 7 precursors, its temperatures of decomposition were a mean 219 K from the published ones (42% of the absolute temperature; +162 K with its sign), or 120 K (23%; +40 K) if their carbon can become graphite, against 85 K for guessing their median. Many of the published ones are only upper bounds, and one is disputed. On the old cases, which are no test of the changes, it grew the metal in 19 of the 24 that did (RPBE in 4, and rev-vdW-DF2 in 2 if every adsorbate crowds every other), and wrongly in 3 of the 11 that didn't. It was off by 78 K (16%; +58 K) in 18 lowest reported temperatures of growth, against 47 K for guessing, and by 267 K (50%; +255 K) in 8 of decomposition, or 126 K (24%; +37 K) with graphite, against 86 K. Temperatures outside 50 to 650 °C count as those ends, and without graphite 9 of the 15 precursors didn't decompose below 650 °C. Most of the processes that grew the metal burn the ligands of Ru, Rh or Ir, and none confirms the model's growth from a chloride, or of a silicide or an aluminide.", "Against the tabulated enthalpies of 26 whole reactions of 12 precursors (halides, carbonyls and RuO₄), for each molecule of precursor, the mean absolute error was 1.57 eV (47% of the mean size) in rev-vdW-DF2, 1.59 (47%) in r²SCAN+rVV10, 1.94 (57%) in optB88-vdW and 1.76 (52%) in RPBE. Every one was too far uphill in every method, so the methods' spread doesn't show this error. VASP repeated three of them in all but RPBE, and was a further 0.05 to 0.36 eV uphill (2% to 13% of the error). In rev-vdW-DF2, 93 differences between them of over 0.3 eV (5.1 on average) were 15% off, and 95% had the right sign. So rev-vdW-DF2 missed our pass mark (0.5 eV and 15%). For 3 that burn two precursors' ligands, the mean absolute error was 5.53 eV (8.9% of the mean size) in rev-vdW-DF2, 4.46 (7.1%) in r²SCAN+rVV10, 5.67 (9.1%) in optB88-vdW and 4.88 (7.8%) in RPBE. So rev-vdW-DF2 missed our pass mark (the same).", "Against 15 barriers of small molecules on Ru, Rh, Ir and NiAl, derived from measurements (three are those of functionals that match molecular beams, one of them RPBE), the mean absolute error was 0.41 eV (46% of the mean size) in rev-vdW-DF2, 0.50 (55%) in r²SCAN+rVV10, 0.35 (39%) in optB88-vdW and 0.16 (18%) in RPBE. On average rev-vdW-DF2 put the 7 from the gas 0.56 eV (77%) too low, the 5 splittings on the surface 0.29 eV (31%) too low and the 3 recombinations 0.28 eV (22%) too high. In rev-vdW-DF2, 29 differences between them of over 0.2 eV (0.87 on average) were 58% off, and 86% had the right sign. So rev-vdW-DF2 missed our pass mark (0.2 eV and 25%, with differences under 50% off and 85% right in sign). RPBE met it. Trends between faces are barely tested. No measured case had a halogen, a precursor or a large ligand, or was on Mo or a silicide.", "Against 9 binding energies of H, O and small molecules on Ru, Rh and Ir, derived from measurements, the mean absolute error was 0.33 eV (29% of the mean size) in rev-vdW-DF2, 0.49 (43%) in r²SCAN+rVV10, 0.33 (29%) in optB88-vdW and 0.29 (25%) in RPBE. In rev-vdW-DF2, all of them were too strong. RPBE's error is mostly that of NH₃ and two alkanes, which it binds too weakly or not at all. In rev-vdW-DF2, 7 differences between them of over 0.2 eV (0.61 on average) were 25% off, and 100% had the right sign. So rev-vdW-DF2 missed our pass mark (0.2 eV and 25%, with differences under 50% off and 85% right in sign). Trends between faces are barely tested. No measured case had a halogen, a precursor or a large ligand, or was on Mo or a compound."], "this_network": {"fragments": 59, "steps": {"with a saddle": 88, "with no saddle on their lowest proposed path": 1, "with an estimated top": 2, "dropped, since a fragment of theirs falls apart by itself": 2}, "layers": 15}, "how_steps_are_given": "Each functional's list is the reaction energy and the barrier (electronic, in eV), and log10 of the rate constant per second at 200, 300 and 400 °C. All are for the bare face, and count from reactants that lie apart, so crowding changes them. A rate is the constant times each reactant's coverage, and a landing's is for one site at its dose's pressure. The bonds and the prefactor are rev-vdW-DF2's, and the prefactor goes with the electronic barrier at 300 °C. The lists of fastest steps rank only scissions, chosen transfers and desorption, and not additions or most other reverse steps, which may be faster.", "cycle": {"simulation": "rev-vdW-DF2's at 400 °C", "outcome": "no growth of Mo, with solid MoSi2 favoured", "route": "A closed route for one unit of film, which doesn't run at any useful rate. It's pieced together from the commonest steps in any of that simulation's cycles, with a preference for taking up a co-reactant and for ordinary by-products.", "net": {"reaction": "Mo(N(CH3)2)4(g) + 2 Si2H6(g) → Mo(s) + 4 SiH3N(CH3)2(g)", "electronic energy, and free energy at 200, 300 and 400 °C with each gas at 1 bar, in eV": {"rev-vdW-DF2": [-2.94, -3.64, -3.8, -3.95], "r²SCAN+rVV10": [-3.07, -3.77, -3.93, -4.08], "optB88-vdW": [-2.78, -3.49, -3.64, -3.79], "RPBE": [-2.65, -3.35, -3.51, -3.66]}, "agreement": "The functionals agree on the sign at 300 °C, where they differ by up to 0.42 eV, or 11% of its mean size.", "by_other_methods": {"about": "Enthalpy at 298 K, partly from measurement. The gases and the solid's free atoms are in each method, in Gaussians, with rev-vdW-DF2's vibrations. The atoms condense by their elements' measured enthalpies of sublimation (CRC Handbook, 2000), and a compound forms from its elements in rev-vdW-DF2. It has no spin–orbit coupling, whose lowering of a heavy atom would put deposition further downhill. No rate or simulation uses it. Against the tabulated enthalpies of 12 reductions of gaseous halides and oxides by H₂, the mean absolute error was 0.46 eV (20% of the mean size) in ωB97M-V, 0.55 (23%) in ωB97M(2) and 0.35 (15%) in CCSD(T). So ωB97M-V missed our pass mark (0.5 eV and 15%). On the 26 reactions by which the slabs' methods were checked, the mean absolute error was 0.72 eV (21% of the mean size) in ωB97M-V, 0.85 (25%) in ωB97M(2) and 0.32 (9.4%) in CCSD(T). On the 3 that burn ligands, the mean absolute error was 1.68 eV (2.7% of the mean size) in ωB97M-V, 1.68 (2.7%) in ωB97M(2) and 0.32 (2.1%) in CCSD(T) (on the 1 that gave a value). No scored case had Rh or Ir.", "enthalpy_at_25_°C_eV": {"CCSD(T)": -3.82, "ωB97M-V": -4.2, "ωB97M(2)": -3.74}}}, "doses": [{"dose": "Mo(N(CH3)2)4", "sum": "Mo(N(CH3)2)4(g) → Mo(N(CH3)2)4*", "steps": [{"step": "Mo(N(CH3)2)4(g) → Mo(N(CH3)2)4*", "rev-vdW-DF2": [-4.31, 0.0, 3.7, 3.6, 3.6], "r²SCAN+rVV10": [-4.8, 0.0, 3.7, 3.6, 3.6], "optB88-vdW": [-4.26, 0.0, 3.7, 3.6, 3.6], "RPBE": [-0.95, 0.0, 3.7, 2.9, 1.7]}]}, {"dose": "Si2H6", "sum": "Mo(N(CH3)2)4* + 2 Si2H6(g) → Mo(s) + 4 SiH3N(CH3)2(g)", "steps": [{"step": "Mo(N(CH3)2)4* → Mo(N(CH3)2)3* + N(CH3)2*", "note": "Its lowest proposed path had no saddle. Any further barrier is the height of a pose on that path over the lowest one.", "rev-vdW-DF2": [-2.25, 0.08, 11.8, 12.0, 12.0], "r²SCAN+rVV10": [-2.41, 0.04, 12.2, 12.3, 12.3], "optB88-vdW": [-2.2, 0.1, 11.6, 11.8, 11.9], "RPBE": [-2.38, 0.15, 11.1, 11.4, 11.5], "log10_prefactor": 12.7}, {"step": "Mo(N(CH3)2)3* → Mo(N(CH3)2)2* + N(CH3)2*", "rev-vdW-DF2": [-1.23, 0.03, 12.6, 12.7, 12.7], "r²SCAN+rVV10": [-1.22, 0.02, 12.6, 12.7, 12.7], "optB88-vdW": [-1.25, 0.02, 12.7, 12.7, 12.7], "RPBE": [-1.6, 0.0, 13.0, 13.1, 13.1], "bonds_at_the_saddle": "Mo–N 2.71 Å", "log10_prefactor": 12.9}, {"step": "Mo(N(CH3)2)2* → Mo(N(CH3)2)* + N(CH3)2*", "rev-vdW-DF2": [-0.42, 0.38, 8.5, 9.2, 9.7], "r²SCAN+rVV10": [-0.48, 0.39, 8.4, 9.2, 9.7], "optB88-vdW": [-0.43, 0.37, 8.6, 9.3, 9.8], "RPBE": [-0.8, 0.37, 8.6, 9.3, 9.8], "bonds_at_the_saddle": "Mo–N 2.56 Å", "log10_prefactor": 12.6}, {"step": "Mo(N(CH3)2)* → Mo* + N(CH3)2*", "rev-vdW-DF2": [-0.37, 0.35, 9.1, 9.7, 10.2], "r²SCAN+rVV10": [-0.36, 0.35, 9.0, 9.7, 10.1], "optB88-vdW": [-0.38, 0.35, 9.0, 9.7, 10.2], "RPBE": [-0.37, 0.43, 8.3, 9.0, 9.6], "bonds_at_the_saddle": "Mo–N 2.53 Å", "log10_prefactor": 12.8}, {"step": "Si2H6(g) → Si2H6*", "times": "2", "rev-vdW-DF2": [-2.76, 0.0, 5.0, 5.0, 4.9], "r²SCAN+rVV10": [-3.17, 0.0, 5.0, 5.0, 4.9], "optB88-vdW": [-2.53, 0.0, 5.0, 5.0, 4.9], "RPBE": [-1.87, 0.0, 5.0, 5.0, 4.9]}, {"step": "Si2H6* → SiHSiH* + 4 H*, with no saddle by assumption", "times": "2", "note": "Many starts of Si2H6* fell apart as they relaxed on the learned potential PET-MAD, so the simulation lets it split and rejoin with no saddle, beside any path that has one. DFT didn't test that.", "reaction_energy_eV": {"rev-vdW-DF2": -3.93, "r²SCAN+rVV10": -4.36, "optB88-vdW": -3.76, "RPBE": -3.82}}, {"step": "SiHSiH* → 2 SiH*", "times": "2", "rev-vdW-DF2": [-0.26, 0.44, 8.2, 9.1, 9.7], "r²SCAN+rVV10": [-0.28, 0.53, 7.2, 8.2, 9.0], "optB88-vdW": [-0.25, 0.37, 8.9, 9.6, 10.1], "RPBE": [-0.16, 0.47, 7.8, 8.7, 9.4], "bonds_at_the_saddle": "Si–Si 4.04 Å", "log10_prefactor": 12.9}, {"step": "SiH* + H* → SiH2*", "times": "4", "rev-vdW-DF2": [0.53, 5.4, 6.8, 7.7], "r²SCAN+rVV10": [0.58, 0.75, 5.0, 6.4, 7.4], "optB88-vdW": [0.51, 5.4, 6.7, 7.7], "RPBE": [0.49, 0.72, 5.3, 6.7, 7.7], "bonds_at_the_saddle": "Si–H 1.54 Å", "log10_prefactor": 13.0}, {"step": "SiH2* + H* → SiH3*", "times": "4", "rev-vdW-DF2": [0.46, 0.55, 7.3, 8.3, 9.0], "r²SCAN+rVV10": [0.52, 0.61, 6.6, 7.7, 8.5], "optB88-vdW": [0.45, 0.56, 7.1, 8.2, 8.9], "RPBE": [0.48, 0.58, 7.0, 8.0, 8.8], "bonds_at_the_saddle": "Si–H 2.03 Å", "log10_prefactor": 13.1}, {"step": "N(CH3)2* + SiH3* → SiH3N(CH3)2*", "times": "4", "rev-vdW-DF2": [1.05, 1.26, -0.9, 1.4, 3.0], "r²SCAN+rVV10": [1.16, 1.39, -2.3, 0.3, 2.0], "optB88-vdW": [1.08, 1.3, -1.2, 1.1, 2.8], "RPBE": [1.23, 1.41, -2.4, 0.1, 1.9], "bonds_at_the_saddle": "N–Si 2.42 Å", "log10_prefactor": 12.5}, {"step": "SiH3N(CH3)2* → SiH3N(CH3)2(g)", "times": "4", "rev-vdW-DF2": [2.99, 2.99, -13.0, -7.4, -3.5], "r²SCAN+rVV10": [3.34, 3.34, -16.7, -10.5, -6.2], "optB88-vdW": [2.79, 2.79, -10.9, -5.7, -2.1], "RPBE": [1.71, 1.71, 0.6, 3.8, 6.0], "log10_prefactor": 18.8}, {"step": "Mo* → Mo(s)", "reaction_energy_eV": {"rev-vdW-DF2": -0.52, "r²SCAN+rVV10": -0.58, "optB88-vdW": -0.5, "RPBE": -0.5}}]}]}, "competing_reactions": {"fastest_steps_of_each_reactant_and_ligand": {"Mo(N(CH3)2)4*": [{"step": "Mo(N(CH3)2)4* → Mo(N(CH3)2)3* + N(CH3)2*", "values": "as above"}, {"step": "Mo(N(CH3)2)4* → Mo(CH3NCH2)(N(CH3)2)3* + H*", "rev-vdW-DF2": [-0.79, 0.48, 9.2, 9.8, 10.4], "r²SCAN+rVV10": [-0.91, 0.54, 8.6, 9.4, 10.0], "optB88-vdW": [-0.81, 0.52, 8.8, 9.5, 10.1], "RPBE": [-1.17, 0.57, 8.2, 9.1, 9.7], "bonds_at_the_saddle": "C–H 1.45 Å", "log10_prefactor": 14.1}, {"step": "Mo(N(CH3)2)4* + H* → Mo(N(CH3)2)3* + HN(CH3)2*", "note": "Its top isn't a converged saddle, but is held where a learned potential's was.", "rev-vdW-DF2": [-1.05, 0.9, 3.3, 5.0, 6.2], "r²SCAN+rVV10": [-1.07, 1.05, 1.8, 3.8, 5.2], "optB88-vdW": [-0.99, 0.86, 3.8, 5.4, 6.6], "RPBE": [-1.29, 0.81, 4.3, 5.8, 6.9], "log10_prefactor": 13.0}, {"step": "Mo(N(CH3)2)4* → Mo(N(CH3)2)4(g)", "rev-vdW-DF2": [4.31, 4.31, -23.7, -15.8, -10.2], "r²SCAN+rVV10": [4.8, 4.8, -28.9, -20.0, -13.8], "optB88-vdW": [4.26, 4.26, -23.2, -15.3, -9.8], "RPBE": [0.95, 0.95, 12.1, 13.1, 13.1], "log10_prefactor": 22.2}], "Si2H6*": [{"step": "Si2H6* → SiHSiH* + 4 H*, with no saddle by assumption", "values": "as above"}, {"step": "Si2H6* → Si2H6(g)", "rev-vdW-DF2": [2.76, 2.76, -13.0, -7.8, -4.2], "r²SCAN+rVV10": [3.17, 3.17, -17.4, -11.4, -7.3], "optB88-vdW": [2.53, 2.53, -10.5, -5.7, -2.4], "RPBE": [1.87, 1.87, -3.5, 0.1, 2.5], "log10_prefactor": 16.5}], "N(CH3)2*": [{"step": "N(CH3)2* → CH3NCH2* + H*", "rev-vdW-DF2": [-0.34, 0.49, 8.8, 9.5, 10.0], "r²SCAN+rVV10": [-0.45, 0.48, 9.0, 9.6, 10.1], "optB88-vdW": [-0.24, 0.56, 8.0, 8.9, 9.5], "RPBE": [-0.16, 0.57, 7.9, 8.8, 9.4], "bonds_at_the_saddle": "C–H 1.56 Å", "log10_prefactor": 13.8}]}, "the_precursor_alone": {"about": "One dose and purge of the precursor on the clean face at 400 °C, in rev-vdW-DF2's simulation.", "gases_given_off_less_taken_up_per_nm2": {"H2(g)": 13, "N2(g)": 1.8, "Mo(N(CH3)2)4(g)": -1.1, "CH3NCH2(g)": 0.16}, "left_on_each_nm2": {"C*": 6.6, "C2*": 1.0, "N*": 0.73}, "one_of_its_routes": "Mo(N(CH3)2)4(g) → Mo(s) + 12 H2(g) + 2 N2(g) + 8 C*", "steps": [{"step": "Mo(N(CH3)2)4(g) → Mo(N(CH3)2)4*", "values": "as above"}, {"step": "Mo(N(CH3)2)4* → Mo(N(CH3)2)3* + N(CH3)2*", "values": "as above"}, {"step": "Mo(N(CH3)2)3* → Mo(N(CH3)2)2* + N(CH3)2*", "values": "as above"}, {"step": "Mo(N(CH3)2)2* → Mo(N(CH3)2)* + N(CH3)2*", "values": "as above"}, {"step": "Mo(N(CH3)2)* → Mo* + N(CH3)2*", "values": "as above"}, {"step": "N(CH3)2* → CH3NCH2* + H*", "times": "4", "values": "as above"}, {"step": "CH3NCH2* → CH3NCH* + H*", "times": "4", "rev-vdW-DF2": [-0.47, 0.46, 9.3, 10.0, 10.5], "r²SCAN+rVV10": [-0.57, 0.52, 8.7, 9.5, 10.1], "optB88-vdW": [-0.45, 0.49, 9.1, 9.8, 10.3], "RPBE": [-0.41, 0.46, 9.4, 10.1, 10.6], "bonds_at_the_saddle": "C–H 1.51 Å", "log10_prefactor": 14.1}, {"step": "CH3NCH* → CH3NC* + H*", "times": "4", "rev-vdW-DF2": [-0.43, 0.51, 9.2, 9.9, 10.5], "r²SCAN+rVV10": [-0.47, 0.58, 8.6, 9.4, 10.0], "optB88-vdW": [-0.44, 0.56, 8.7, 9.5, 10.1], "RPBE": [-0.43, 0.58, 8.5, 9.3, 10.0], "bonds_at_the_saddle": "C–H 1.48 Å", "log10_prefactor": 14.4}, {"step": "CH3NC* → CH3N* + C*", "times": "4", "rev-vdW-DF2": [-0.62, 0.8, 4.9, 6.3, 7.3], "r²SCAN+rVV10": [-0.72, 0.84, 4.5, 6.0, 7.1], "optB88-vdW": [-0.63, 0.8, 4.9, 6.3, 7.3], "RPBE": [-0.6, 0.84, 4.5, 6.0, 7.1], "bonds_at_the_saddle": "C–N 1.98 Å", "log10_prefactor": 13.4}, {"step": "CH3N* → CH2N* + H*", "times": "4", "rev-vdW-DF2": [-0.59, 0.46, 8.6, 9.2, 9.7], "r²SCAN+rVV10": [-0.7, 0.48, 8.4, 9.1, 9.5], "optB88-vdW": [-0.48, 0.54, 7.8, 8.5, 9.1], "RPBE": [-0.28, 0.62, 6.9, 7.8, 8.4], "bonds_at_the_saddle": "C–H 1.59 Å", "log10_prefactor": 13.3}, {"step": "CH2N* → HCN* + H*", "times": "4", "rev-vdW-DF2": [-0.39, 0.65, 7.8, 8.8, 9.5], "r²SCAN+rVV10": [-0.5, 0.7, 7.2, 8.3, 9.1], "optB88-vdW": [-0.4, 0.72, 7.1, 8.2, 9.0], "RPBE": [-0.55, 7.2, 8.3, 9.1], "bonds_at_the_saddle": "C–H 1.57 Å", "log10_prefactor": 14.5}, {"step": "HCN* → CN* + H*", "times": "4", "rev-vdW-DF2": [-0.42, 0.55, 9.0, 9.8, 10.3], "r²SCAN+rVV10": [-0.51, 0.55, 9.0, 9.8, 10.3], "optB88-vdW": [-0.43, 0.61, 8.3, 9.2, 9.9], "RPBE": [-0.35, 0.68, 7.5, 8.6, 9.3], "bonds_at_the_saddle": "C–H 1.46 Å", "log10_prefactor": 14.6}, {"step": "CN* → C* + N*", "times": "4", "rev-vdW-DF2": [-0.22, 1.1, 1.3, 3.3, 4.7], "r²SCAN+rVV10": [-0.23, 1.22, 0.1, 2.3, 3.9], "optB88-vdW": [-0.23, 1.1, 1.4, 3.4, 4.8], "RPBE": [-0.24, 1.14, 1.0, 3.0, 4.5], "bonds_at_the_saddle": "C–N 2.05 Å", "log10_prefactor": 13.0}, {"step": "2 H* → H2*", "times": "12", "rev-vdW-DF2": [1.09, 1.13, 1.6, 3.8, 5.3], "r²SCAN+rVV10": [1.22, 1.23, 0.1, 2.6, 4.3], "optB88-vdW": [1.1, 1.15, 1.4, 3.6, 5.1], "RPBE": [1.1, 1.13, 1.5, 3.7, 5.2], "bonds_at_the_saddle": "H–H 1.11 Å", "log10_prefactor": 13.7}, {"step": "H2* → H2(g)", "times": "12", "rev-vdW-DF2": [0.44, 0.44, 10.3, 11.0, 11.5], "r²SCAN+rVV10": [0.57, 0.57, 8.9, 9.9, 10.5], "optB88-vdW": [0.41, 0.41, 10.6, 11.3, 11.8], "RPBE": [0.27, 0.27, 12.1, 12.5, 12.8], "log10_prefactor": 14.9}, {"step": "2 N* → N2*", "times": "2", "rev-vdW-DF2": [1.49, 1.7, -5.1, -2.0, 0.3], "r²SCAN+rVV10": [1.68, 1.91, -7.3, -3.8, -1.3], "optB88-vdW": [1.53, 1.74, -5.5, -2.3, 0.0], "RPBE": [1.61, 1.84, -6.6, -3.2, -0.8], "bonds_at_the_saddle": "N–N 1.72 Å", "log10_prefactor": 13.0}, {"step": "N2* → N2(g)", "times": "2", "rev-vdW-DF2": [1.91, 1.91, -3.3, 0.2, 2.6], "r²SCAN+rVV10": [2.03, 2.03, -4.6, -0.9, 1.7], "optB88-vdW": [1.79, 1.79, -2.1, 1.2, 3.5], "RPBE": [0.99, 0.99, 6.4, 8.2, 9.5], "log10_prefactor": 17.0}, {"step": "Mo* → Mo(s)", "values": "as above"}]}, "by_thermodynamics": {"about": "Each reactant's most favourable overall reaction by itself or with the film, whatever its rate, among the calculated solids and this network's gases, by rev-vdW-DF2's free energy at 300 °C.", "Mo(N(CH3)2)4": {"reaction": "23 Mo(s) + Mo(N(CH3)2)4(g) → 8 Mo2C(s) + 4 Mo2N(s) + 12 H2(g)", "electronic energy, and free energy at 200, 300 and 400 °C with each gas at 1 bar, in eV": {"rev-vdW-DF2": [-6.61, -15.47, -16.73, -18.03], "r²SCAN+rVV10": [-4.98, -13.84, -15.09, -16.4], "optB88-vdW": [-6.14, -14.99, -16.25, -17.55], "RPBE": [-2.38, -11.24, -12.49, -13.79]}, "agreement": "The functionals agree on the sign at 300 °C, where they differ by up to 4.24 eV, or 28% of its mean size."}, "Si2H6": {"reaction": "6 Mo(s) + Si2H6(g) → 2 Mo3Si(s) + 3 H2(g)", "electronic energy, and free energy at 200, 300 and 400 °C with each gas at 1 bar, in eV": {"rev-vdW-DF2": [-2.99, -3.95, -4.12, -4.3], "r²SCAN+rVV10": [-3.22, -4.17, -4.35, -4.53], "optB88-vdW": [-2.51, -3.47, -3.64, -3.82], "RPBE": [-2.61, -3.56, -3.74, -3.92]}, "agreement": "The functionals agree on the sign at 300 °C, where they differ by up to 0.71 eV, or 18% of its mean size."}}, "decomposition_in_the_gas": {"method": "Single points in Gaussian bases in our DFT code, on PBE0-D3(BJ) structures, for the single steps that a search with the learned potential OrbMol-v2 found likeliest. Saddles have transition-state theory's rates, and bonds that break without one a ceiling, from rejoining at every collision. The rates are for 10 Pa of the vapour in 100 Pa of N2, and are forward ones alone, so less is lost where the products rejoin. Surfaces, chains and routes of several steps aren't counted, and can be far faster. Against 5 measured rates of silanes' and aluminium alkyls' eliminations at high pressure, the rates were off by a mean factor of 18.1 in ωB97M-V, 19.8 in PBE0-D3(BJ) and 86.0 in r²SCAN-D4. As free-energy barriers, in ωB97M-V, 8 differences between them of over 0.2 eV (0.68 on average) were 29% off, and 100% had the right sign. So ωB97M-V missed our pass mark (tenfold, with differences under 50% off and 85% right in sign). No transition metal's rate was checked, nor the slowing at low pressure. These rates aren't in the simulation.", "Mo(N(CH3)2)4": {"fastest_at_400_°C": "Mo(N(CH3)2)4 → Mo(N(CH3)2)3(CH3N) + CH3", "log10 of a ceiling on the calculated channels' forward rate per second at 200, 300 and 400 °C": {"ωB97M-V": [-1.0, 2.5, 5.1], "PBE0-D3(BJ)": [0.7, 4.1, 6.2], "r²SCAN-D4": [4.8, 6.6, 6.8], "ωB97M(2)": [0.7, 4.1, 6.2]}}, "Si2H6": {"fastest_at_400_°C": "Si2H6 → SiH4 + SiH2", "doubts": ["Some of these results are doubtful; see the notes after them."], "log10 of the calculated channels' forward rate per second at 200, 300 and 400 °C": {"ωB97M-V": [-7.6, -3.8, -1.2], "PBE0-D3(BJ)": [-9.8, -5.4, -2.5], "r²SCAN-D4": [-9.9, -5.5, -2.6], "ωB97M(2)": [-8.0, -4.1, -1.5], "CCSD(T)": [-8.0, -4.1, -1.5]}, "notes_on_the_results": {"doubts": ["This molecule is one of the check's. At 327 °C and high pressure, ωB97M-V's rate for single molecules is 25 times too fast."]}}}}, "simulated_growth": {"about": "Simulated every 25 °C. Growth is the metal's atoms a nm² in the last cycle, and counts from 0.15. It's unlimited, as in chemical vapour deposition, if it's over 30 or if a dose of the precursor by itself still deposits over a quarter as much after 200 to 1,900 s of it, on the shared steps, which lack any traps or routes that this cycle's add. That deposit may then still be changing, by tenfold or more. What one reactant deposits otherwise is named at about that share, and etching is a net loss of the metal. Such rates assume an endless supply of gas. Self-limited growth needn't be saturated, since the cycle may clear the residues that stop a reactant by itself. A window is where growth is self-limited, the metal's share of the deposit is within 9 at.% of the film's, the precursor doesn't go on depositing with its residues, and no foreign solid is named. One is named only if it's favoured at the end of every dose (in unlimited growth, of the precursor's), among the elements and the incomplete set of compounds, nearly all binary, that were calculated. The face also has to hold over one atom a nm² of each of its foreign elements, even if only in whole ligands, so a solid may be favoured within a window too. Of several, the one that gains most for each of its atoms is named, though another may be more stable. All four functionals put every checked deposition from a halide, a carbonyl or RuO4 too far uphill, by about half of its enthalpy's mean size, so a lack of growth, or etching, may be false even where they agree.", "doubt": "In the model all sites are alike, and each fragment and top has the best place that was found, so on this face every site can act as the step's edge, and the terraces have no paths of their own. The precursor's carbon has no sink in the model's main runs, so any that stays shuts the face, and limits the growth by assumption. A lack of deposition by the precursor alone, or a window's upper end, is therefore no sign that it's stable. In the other limit, if its carbon can also become graphite with no barrier, which may be too easy, the precursor alone first goes on depositing at 300 °C in rev-vdW-DF2. Only bare C atoms and chains become graphite, so any other fragments can jam the face, and delay that by over 100 K. Near or below the simulated amounts of C*, DFT's layers rebuild the face or react, so their saturation is unsure, and a real face may go on reacting.", "rev-vdW-DF2": {"outcomes": {"50 °C": "no growth of Mo, with solid MoSi2 favoured", "75 °C": "no growth of Mo, with solid SiC favoured", "100 to 125 °C": "no growth of Mo, with solid MoSi2 favoured", "150 to 175 °C": "no growth of Mo, with solid Si3N4 favoured", "200 to 650 °C": "no growth of Mo, with solid MoSi2 favoured"}, "°C": [100, 150, 200, 250, 300, 350, 400], "Mo in a cycle": [0, 0, 0, 0, 0, 0, 0], "Mo from the precursor alone, with no sink for its carbon": [0, 0, 0, 0, 0.0058, 0, 0], "Mo from the precursor alone, if its residues can form solids, and its carbon graphite, with no barrier": [0, 0, 0, 0.085, 0.35, 1.7, 6.3], "C left in broken ligands by its first dose": [8.8, 8.4, 7.7, 7.0, 6.6, 7.2, 8.6], "at_400_°C_where_the_cycles_give_no_growth": {"left_on_each_nm2": {"Si*": 16, "C*": 5.0, "C2*": 2.5}, "most_limiting_step": "Mo(N(CH3)2)4* → Mo(N(CH3)2)3* + N(CH3)2*, in the dose and purge of Mo(N(CH3)2)4. Its barrier on the bare face is 0.08 eV. Made ten times faster both ways, it raises the growth a few cycles later from 0.00038 to 0.0018, the most of 19 tried that pile up no residue. Over the last 20 of 200 more cycles the mean growth is 0.00037 with that haste, and 0.00016 without."}}, "r²SCAN+rVV10": {"outcomes": {"50 °C": "no growth of Mo, with solid SiC favoured", "75 to 100 °C": "no growth of Mo, with solid MoSi2 favoured", "125 to 150 °C": "no growth of Mo, with solid SiC favoured", "175 to 225 °C": "no growth of Mo, with solid Si3N4 favoured", "250 to 650 °C": "no growth of Mo, with solid MoSi2 favoured"}, "°C": [100, 150, 200, 250, 300, 350, 400], "Mo in a cycle": [0, 0, 0, 0, 0, 0, 0], "Mo from the precursor alone, with no sink for its carbon": [0, 0, 0, 0, 0, 0, 0], "Mo from the precursor alone, if its residues can form solids, and its carbon graphite, with no barrier": [0, 0, 0.0085, 0.013, 0.19, 0.8, 3.7], "C left in broken ligands by its first dose": [9.2, 9.1, 8.7, 7.8, 7.3, 6.9, 8.0], "at_400_°C_where_the_cycles_give_no_growth": {"left_on_each_nm2": {"Si*": 16, "C2*": 4.1, "C*": 2.3}, "most_limiting_step": "None was found within a few cycles, but making CH3NCH2* → CH3NCH2(g) ten times faster both ways helps later. Over the last 20 of 200 more cycles the mean growth is 0.00023 with that haste, and 0.00012 without. No other step was followed so long."}}, "optB88-vdW": {"outcomes": {"50 to 225 °C": "no growth of Mo, with solid Si3N4 favoured", "250 to 650 °C": "no growth of Mo, with solid Si favoured"}, "°C": [100, 150, 200, 250, 300, 350, 400], "Mo in a cycle": [0, 0, 0, 0.007, 0, 0, 0], "Mo from the precursor alone, with no sink for its carbon": [0, 0, 0, 0, 0.016, 0.0066, 0], "Mo from the precursor alone, if its residues can form solids, and its carbon graphite, with no barrier": [0, 0.0097, 0, 0.044, 0.21, 1.2, 5.7], "C left in broken ligands by its first dose": [8.6, 8.3, 7.6, 6.7, 6.5, 6.7, 8.0], "at_400_°C_where_the_cycles_give_no_growth": {"left_on_each_nm2": {"Si*": 16, "C*": 4.8, "C2*": 2.8}, "most_limiting_step": "None was confirmed. Making Mo(N(CH3)2)4* → Mo(N(CH3)2)3* + N(CH3)2* ten times faster both ways raises the growth a few cycles later from 0.0023 to 0.01, the most of 17 tried that pile up no residue, but that gain fades. Over the last 20 of 200 more cycles the mean growth is 0.0013 with that haste, and 0.0007 without. No other step was followed so long."}}, "RPBE": {"outcomes": {"50 to 650 °C": "no growth of Mo, with solid MoSi2 favoured"}, "°C": [100, 150, 200, 250, 300, 350, 400], "Mo in a cycle": [0, 0, 0, 0, 0, 0, 0], "Mo from the precursor alone, with no sink for its carbon": [0, 0, 0, 0, 0, 0, 0], "Mo from the precursor alone, if its residues can form solids, and its carbon graphite, with no barrier": [0, 0, 0, 0, 0, 0, 0], "C left in broken ligands by its first dose": [5.4, 5.2, 4.9, 4.8, 4.6, 4.5, 4.4], "at_400_°C_where_the_cycles_give_no_growth": {"left_on_each_nm2": {"Si*": 16, "C*": 4.8, "N*": 2.3, "C2*": 0.19}, "most_limiting_step": "The face is still slowly filling with C, of which the doses remove less than they bring."}}, "rev-vdW-DF2, if every adsorbate crowds every other": {"50 °C": "no growth of Mo, with solid MoSi2 favoured; the precursor by itself deposits more if its residues can form Mo2C", "75 to 100 °C": "no growth of Mo, with solid C favoured; the precursor by itself deposits more if its residues can form Mo2C", "125 °C": "no growth of Mo, with solid MoSi2 favoured; the precursor by itself deposits more if its residues can form MoC", "150 to 250 °C": "no growth of Mo, with solid MoSi2 favoured; the precursor by itself deposits more if its residues can form Mo2C", "275 to 650 °C": "no growth of Mo, with solid MoSi2 favoured; the precursor by itself deposits more if its residues can form MoC"}}, "one_simulated_cycle": {"about": "Cycle 100 of rev-vdW-DF2's simulation at 400 °C, on each nm². Only the largest amounts are given.", "doses": [{"dose": "Mo(N(CH3)2)4", "gases_given_off_less_taken_up": {}, "left_after_its_purge": {"Si*": 16, "C*": 5.0, "C2*": 2.5}}, {"dose": "Si2H6", "gases_given_off_less_taken_up": {}, "left_after_its_purge": {"Si*": 16, "C*": 5.0, "C2*": 2.5}}]}, "simulated_window_up_to_400_°C": {"rev-vdW-DF2": "none", "r²SCAN+rVV10": "none", "optB88-vdW": "none", "RPBE": "none", "agreement": "No functional has one.", "rev-vdW-DF2, if every adsorbate crowds every other": "none"}}